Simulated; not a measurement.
{"formula": "Mg2SbH", "space_group": "P2_1/m", "property": "band gap", "method": {"name": "HSE06, without phonons or spin–orbit coupling, but for the values that name the coupling", "program": "our DFT code", "known_error": "In our tests on 150 semiconductors to which it gave 1 to 4 eV, HSE06 missed the measured gap by 0.3 eV on average, and was up to about 1 eV too narrow in ionic ones."}, "notes": ["HSE06's band edges were sought on its k-mesh, at points where the ground state's bands lie at or near their edges, and where its own levels pointed to a narrower gap. So a place that symmetry doesn't fix is usually taken from those bands, and is only rough.", "The change that spin–orbit coupling makes to the gap is from HSE06 made self-consistent with it.", "In our tests on 16 gaps under 4 eV, HSE06 with the coupling was 0.2 eV narrower than measured on average, and it can be 1 eV narrower in an ionic crystal.", "Coordinates of k are in the reciprocal axes of the conventional cell."], "values": {"band_gap_eV": 2.22, "gap_type": "indirect", "valence_top_at": "Γ", "conduction_bottom_at": "near k = (0.18, 0.47, −0.57)", "least_direct_gap_eV": 2.32, "least_direct_gap_at": "zone-boundary point k = (0.5, 0, 0)", "band_gap_with_spin_orbit_eV": 2.15, "least_direct_gap_with_spin_orbit_eV": 2.23}, "structure": {"cell": {"a": 5.836, "b": 4.498, "c": 7.267, "beta": 109.02}, "sites": [["Mg", "2e", 0.1437, 0.25, 0.1723], ["Mg", "2e", 0.7441, 0.25, 0.422], ["Sb", "2e", 0.1418, 0.25, 0.7831], ["H", "2e", 0.4202, 0.25, 0.3821]], "relaxed_in": "r²SCAN", "starting_structure": "a calculated one from the Alexandria database"}, "ground_state": {"method": "r²SCAN", "program": "our DFT code", "energy_above_hull_meV_per_atom": 58, "band_gap_eV": 2.08, "band_gap_with_spin_orbit_eV": 2.02, "magnetic_order": "none"}, "repeats": [{"of": "relaxation and ground state", "report": ["VASP relaxed Mg₂SbH again in r²SCAN, from our DFT code's structure but with its own starting spins, with VASP's own PAW files and energies of the elements. Our DFT code's values are in brackets.", "It has space group P2_1/m, with a = 5.818 Å (5.836 Å), b = 4.486 Å (4.498 Å), c = 7.261 Å (7.267 Å), β = 108.96° (109.02°), and no atom shifted by more than 0.011 Å within the cell.", "Formation energy: −0.364 eV per atom (−0.364).", "Volume: 22.40 Å³ per atom (22.54).", "Gap in HSE06: 2.19 eV (2.22).", "Gap in r²SCAN: 2.05 eV (2.08).", "For the gap, VASP ran HSE06 on a coarse k-mesh. Its gap is corrected by the change in our DFT code's from that mesh to the ground state's, which is under 0.01 eV."], "run_times": {"this_calculation": ["The learned potential PET-OMat, finite-difference Hessian to precondition DFT's relaxation, 2 runs (8 atoms): 11 to 14 s each on 4 vCPUs (Intel Xeon).", "Our DFT code, HSE06 single point with band energies (8 atoms, 18 k-points, bands at 3 k-points): 4 s on 16 vCPUs (AMD EPYC)."]}}], "notes_on_the_results": {"notes": ["The remaining notes are on the crystal's structure and ground state.", "The crystal's relaxation began in space group P2_1 with 8 atoms in the primitive cell, and ended within 0.03 Å of the higher symmetry of space group P2_1/m."]}, "run_times": {"this_property": ["Our DFT code, HSE06 single point with band energies, 2 runs (8 atoms): 4 s (24 k-points, bands at 2 k-points) and 7 s (54 k-points, bands at 8 k-points) on 16 vCPUs (AMD EPYC).", "Our DFT code, HSE06+SOC single point with band energies (8 atoms, 24 k-points, bands at 2 k-points): 68 s on 16 vCPUs (Intel Xeon).", "Together these used 21 vCPU-minutes."]}}